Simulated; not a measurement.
{"formula": "Ba2MgS2Br2", "space_group": "I4/mmm", "property": "band gap", "method": {"name": "HSE06, without phonons or spin–orbit coupling, but for the values that name the coupling", "program": "dft", "known_error": "In our tests on 150 semiconductors to which it gave 1 to 4 eV, HSE06 missed the measured gap by 0.3 eV on average, and was up to about 1 eV too narrow in ionic ones."}, "notes": ["Coordinates of k are in the reciprocal axes of the conventional cell."], "structure": {"cell": {"a": 4.938, "c": 16.582}, "sites": [["Ba", "4e", 0, 0, 0.3801], ["Mg", "2a", 0, 0, 0], ["S", "4c", 0, 0.5, 0], ["Br", "4e", 0, 0, 0.1797]], "relaxed_in": "r²SCAN+rVV10", "starting_structure": "a calculated one, made by putting other elements into a structure from the Materials Project or the Crystallography Open Database and relaxing it with the learned potential PET-OMat"}, "values": {"band_gap_eV": 3.41, "gap_type": "indirect", "valence_top_at": "zone-boundary point k = (0.5, 0.5, 0)", "conduction_bottom_at": "zone-boundary point k = (0, 0, 1)", "least_direct_gap_eV": 3.83, "least_direct_gap_at": "zone-boundary point k = (0, 0, 1)", "band_gap_with_spin_orbit_eV": 3.41}, "ground_state": {"method": "r²SCAN+rVV10", "program": "dft", "energy_above_hull_meV_per_atom": 22, "band_gap_eV": 2.92, "magnetic_order": "none"}, "notes_on_the_results": {"notes": ["Spin–orbit coupling doesn't change the gap in r²SCAN on this structure, and so is taken not to change HSE06's."]}, "run_times": {"this_property": ["HSE06 single point with band energies (7 atoms, 75 k-points, bands at 4 k-points): 24 s on 16 vCPUs (Intel Xeon).", "r²SCAN single point, 2 runs (7 atoms): 5 s (75 k-points) and 14 s (243 k-points) on 4 vCPUs (Intel Xeon).", "r²SCAN single point with band energies, 2 runs (7 atoms, 75 k-points): 8 s (bands at 34 k-points) and 11 s (bands at 51 k-points) on 4 vCPUs (Intel Xeon).", "r²SCAN+SOC single point with band energies (7 atoms, 75 k-points, with a search for the band edges over many further k-points): 11 s on 16 vCPUs (Intel Xeon).", "Together these used 12 vCPU-minutes.", "Of these, the runs added for a study of the band edges with spin–orbit coupling (methods run: r²SCAN, r²SCAN+SOC) used 5.5 vCPU-minutes.", "A calculation may also rest on runs that weren't added for it."]}}